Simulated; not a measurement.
{"formula": "Ti3N", "space_group": "R-3c", "property": "relaxed structure and formation energy", "method": {"name": "r²SCAN", "program": "dft", "known_error": "On compounds other than oxides and halides in our tests, it missed measured formation enthalpies by 0.06 eV per atom and volumes by 1.6% on average. Its competing phases and elements may have used one too. Put on one zero, their energies agreed within 0.13 meV per atom in nine of ten, but about one magnetic run in fifty ended in another state."}, "notes": ["A learned potential took the relaxation's first steps, and DFT finished it. No distortion of lower symmetry was looked for, except any that an order of spins or orbitals brings, so the crystal may be unstable against one.", "The hull is built from a list of measured and predicted phases of these elements, in the same method. Most of those were relaxed by a learned potential and then loosely by DFT, which in a few left the potential's cell as it was.", "In our tests the cohesive energies of 22 transition metals missed by 0.4 eV per atom on average, and a compound carries its elements' errors in proportion.", "The states at the Fermi level are averaged over about 0.1 eV.", "The formation energy is relative to ω-Ti (lower in r²SCAN than its usual form) and N₂ molecules."], "structure": {"cell": {"a": 5.131, "c": 14.483}, "sites": [["Ti", "18e", 0.3463, 0, 0.25], ["N", "6b", 0, 0, 0]], "relaxed_in": "r²SCAN", "before_relaxation": {"source": "a calculated one, made by putting other elements into a structure from the Materials Project or the Crystallography Open Database and relaxing it with the learned potential PET-OMat", "space_group": "R-3c", "cell": {"a": 5.147, "c": 14.469}, "sites": [["Ti", "18e", 0.3454, 0, 0.25], ["N", "6b", 0, 0, 0]]}}, "values": {"formation_energy_eV_per_atom": -1.066, "energy_above_hull_meV_per_atom": 27, "cohesive_energy_eV_per_atom": 5.78, "band_gap_eV": 0.0, "states_at_fermi_level_per_eV_per_atom": 0.75, "unenhanced_sommerfeld_coefficient_mJ_per_K2_per_mol_of_atoms": 1.77, "density_g_per_cm3": 4.75, "volume_Å3_per_atom": 13.76, "magnetic_order": "none", "dimensions_of_bonding": 3, "is_polar": false, "nearest_neighbours_Å": {"Ti–N": 2.07}, "neighbours": {"Ti": "2 N at 2.07 Å (135° apart) and 12 Ti at 2.91 to 3.08 Å", "N": "6 Ti at 2.07 Å [NTi₆ octahedron]"}, "lowest_mixture_of_other_formulas": [{"formula": "Ti2N", "space_group": "P4_2/mnm", "share_of_atoms": 0.75, "formation_energy_eV_per_atom": -1.458, "structure_is_from": "the Materials Project"}, {"formula": "Ti", "share_of_atoms": 0.25}], "energy_above_that_mixture_meV_per_atom": 27}, "notes_on_the_results": {"notes": ["Another structure of this formula, one from Alexandria in space group P6_322, lies 13 meV per atom below the crystal. That structure has a formation energy of −1.079 eV per atom and 13.8 Å³ per atom, and is listed with 8 atoms in its primitive cell. On its own mesh of k-points, that structure's gap is zero in r²SCAN.", "No lower state came from starting with parallel or opposed spins."]}, "run_times": {"relaxation_and_ground_state": ["The learned potential PET-MAD, first guess at the structure, which DFT may not use (8 atoms): 13 s on 4 vCPUs (AMD EPYC).", "r²SCAN single point, 9 runs (8 atoms): from 4 s (7×7×7 k-mesh, light settings) to 13 s (7×7×7 k-mesh, spin-polarised, light settings) on 4 vCPUs (AMD EPYC), summing to 64 s.", "r²SCAN single point, 4 runs (spin-polarised, light settings): from 6 s to 9 s (both of those: 8 atoms, 7×7×7 k-mesh) on 16 vCPUs, summing to 31 s.", "r²SCAN relaxation (8 atoms, 7×7×7 k-mesh, 8 steps): 9 s on 4 vCPUs (AMD EPYC).", "r²SCAN single point with band energies (8 atoms, 432 k-points, bands at 247 k-points): 25 s on 4 vCPUs (Intel Xeon Platinum 8175M).", "Together these used 16 vCPU-minutes."]}}